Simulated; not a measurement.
{"formula": "Mg3IrGa3Ge2", "space_group": "P-62m", "property": "orbital make-up of the electronic states", "method": {"name": "r²SCAN, with Löwdin's projections of the states", "program": "our DFT code", "known_error": "In our tests on 61 crystals, our DFT code and VASP agreed within 0.05 eV on a centre and 1 point on a share nine times in ten, but another choice of orbitals often changes a share by 10 to 60% of itself, and typically moves a centre by 0.1 eV, or by 0.3 for an early metal's d and 0.7 for a metal's p."}, "notes": ["Our DFT code projects the states on free atoms' orbitals, made orthogonal by Löwdin's method, and our own script averages over energy, so counts and shares are approximate.", "A shell's centre is the mean energy of the middle 80% of its filled states, over all its element's atoms, and its marks are the means around their 10% and 90% points. Its count includes its share of the bonds, so a formally empty shell has one too.", "Energies are from the Fermi level, and states are counted down to −12 eV, or −17 for Ga 4s, Ga 4p, Ge 4s and Ge 4p. A shell may have gaps between its marks, so its centre is a mean and needn't be a level. Weight in a distant band can pull a mark far out, and the centre too.", "Densities of states are of both spins, and are converged to about 5%, except beside narrow peaks and in dips. Those at the Fermi level are averaged over about 0.1 eV, so beside a steep edge they take in its tail.", "The rest of the states lies in shells that aren't named, such as most elements' outer s, or in no orbital, as between the atoms. Most metals' empty p shells aren't projected on, so their neighbours' counts and shares take in part of that weight.", "These states are calculated without spin–orbit coupling, which would split Ir 5d."], "structure": {"cell": {"a": 6.798, "c": 3.937}, "sites": [["Mg", "3f", 0.3965, 0, 0], ["Ir", "1a", 0, 0, 0], ["Ga", "3g", 0.7554, 0, 0.5], ["Ge", "2d", "1/3", "2/3", 0.5]], "relaxed_in": "r²SCAN", "starting_structure": "a calculated one from the Alexandria database"}, "values": {"filled_shells": {"Ir 5d": {"electrons_per_atom": 8.3, "centre_eV": -2.68, "lower_mark_eV": -4.7, "upper_mark_eV": -1.2}, "Ga 4s": {"electrons_per_atom": 1.2, "centre_eV": -6.65, "lower_mark_eV": -10.3, "upper_mark_eV": -1.8}, "Ga 4p": {"electrons_per_atom": 2.4, "centre_eV": -3.96, "lower_mark_eV": -9.1, "upper_mark_eV": -0.7}, "Ge 4s": {"electrons_per_atom": 1.5, "centre_eV": -8.48, "lower_mark_eV": -10.8, "upper_mark_eV": -3.4}, "Ge 4p": {"electrons_per_atom": 3.5, "centre_eV": -2.88, "lower_mark_eV": -6.8, "upper_mark_eV": -0.5}}, "states_at_the_fermi_level_per_eV_per_atom": 0.38, "mean_states_per_eV_per_atom_in_ranges_from_the_fermi_level": {"−1.5 to 0 eV": 0.42, "−0.3 to 0 eV": 0.45, "0 to 0.3 eV": 0.29, "0 to 1.5 eV": 0.19}, "shares_at_the_fermi_level_percent": {"Ge 4p": 39, "Ga 4p": 31, "Ir 5d": 9, "Ga 4s": 7, "Ge 4s": 1, "the rest": 13}, "states_at_the_fermi_level_per_eV_per_atom_of_its_element": {"Ir 5d": 0.3, "Ga 4s": 0.081, "Ga 4p": 0.36, "Ge 4s": 0.025, "Ge 4p": 0.67}}, "ground_state": {"method": "r²SCAN", "program": "our DFT code", "energy_above_hull_meV_per_atom": 39, "magnetic_order": "none"}, "notes_on_the_results": {"notes": ["Within 1.5 eV of the Fermi level the density of states, per eV and atom and averaged over about 0.1 eV, is highest (0.53) at −1.35 eV. Within 1.5 eV of the Fermi level it is lowest (0.077) at +1.05 eV."]}, "run_times": {"this_property": ["Our DFT code, r²SCAN single point with density of states (9 atoms, 324 k-points, 2,057-point k-mesh for the density of states): 66 s on 4 vCPUs (AMD EPYC)."]}}